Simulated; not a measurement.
{"property": "adsorption energy", "adsorbate": "MoCl5", "adsorbate_name": "molybdenum pentachloride", "adsorbate_formula": "Cl5Mo", "surface": "bare anatase TiO₂(101)", "series": ["Adsorption of compounds of Mo on bare anatase TiO₂(101), changing the ligands", "Adsorption of the compounds MCl5 on bare anatase TiO₂(101), changing the central atom M", "Adsorption of MoCl5 on bare oxides, changing the oxide"], "definition": "The energy of the slab with one adsorbate, less those of the relaxed clean slab and the free adsorbate, so that a negative one means binding. It has no zero-point, thermal or spin–orbit term.", "method": "Plane-wave PAW DFT, with a dipole correction and Gaussian smearing of 0.01 eV, extrapolated to none. r²SCAN+rVV10 relaxed the slabs at a cutoff of 570 eV with the Γ point. rev-vdW-DF2, RPBE-D3, HSE06-D3 and ωB97M-V are self-consistent single points on those structures, at 510 eV (570 for ωB97M-V). D3 is the dftd3 library's, with zero damping for RPBE and Becke–Johnson damping for HSE06. The free adsorbate is in a box, at Γ. The DFT code's cutoffs are the middle of a smooth edge, and its single points have its search for lower electronic states. Its runs with the adsorbate are spin-polarised, with the total moment held.", "slab": "The slab was cut from the bulk crystal, with 4 corrugated layers, of which the lowest is held. Its back is bare and relaxed. Its cell has 96 O and 48 Ti, and one adsorbate on one side, which is 0.86 per nm².", "search": "The learned potential PET-MAD with D3 and another learned potential proposed poses from 208 starts and 48 further moves. DFT took a few steps in 8 trials, and went on to relax 2. The search was for the whole molecule, and didn't look for its reactions, whose products may lie much lower. Starts were put in contact, so a barrier may lie between the gas and a structure here.", "known_errors": "Against 25 measured energies of small molecules on bare MgO, TiO₂ and ZnO, r²SCAN+rVV10 passed our check. It missed them by 0.12 eV on average (20% of their mean), always binding too strongly, and changes between like cases by 0.08 eV (23%). The other methods' errors in the energies were 9% in rev-vdW-DF2, 17% in RPBE-D3, 24% in HSE06-D3 and 19% in ωB97M-V. None of those adsorbates had Cl or Mo, so this case counts as unchecked. In 76 adsorptions of molecules on silicon and, less often, its oxide and nitride, mostly weak ones, the mean differences from our values corrected to CCSD(T) were 8% (0.05 eV) for r²SCAN+rVV10, 10% for rev-vdW-DF2, 12% for ωB97M-V, 15% for RPBE-D3 and 17% for HSE06-D3. In 70 random cases, two searches that were at least as thorough as this one differed by over 0.05 eV in five (by up to 1.2 eV, or about 50%), and in a sixth only one of them found a minimum with the molecule whole. So a lower structure is missed in a few per cent or more. In 25 cases, 1.3 to 2 times the area moved the energy by 0.02 eV on average (1%), and 0.19 at most. In 27 cases on nine crystalline faces, a slab half as thick again moved it by 0.01 eV on average (1%) and 0.08 at most, but on rutile TiO₂(110) the thickness moved it by up to 0.3 eV (12%).", "adsorption_energy_eV": {"r²SCAN+rVV10": -2.1, "rev-vdW-DF2": -1.67, "RPBE-D3": -1.76, "HSE06-D3": -2.4, "ωB97M-V": -2.2}, "agreement": "The 5 functionals agree on the sign. They span 0.73 eV, or 35% of r²SCAN+rVV10's value.", "log10_of_the_desorption_rate_per_s": {"about": "Only an estimate, which takes the binding energy for the barrier. Its prefactor of 1e16 per second is assumed, and could be off by two or three powers of ten. Each 0.1 eV of error in the energy is about another, and r²SCAN+rVV10 mostly binds too strongly, so the true rate is probably higher, and may lie outside the range. A reaction may come first.", "150 °C": {"r²SCAN+rVV10": -9, "range_over_the_functionals": [-13, -4]}, "300 °C": {"r²SCAN+rVV10": -2, "range_over_the_functionals": [-5, 1]}}, "in_r²SCAN+rVV10": {"geometry": {"about": "A bond here is a distance within 0.4 Å of the sum of two covalent radii, or 0.3 Å with H.", "binding": "Its Mo is bonded to 1 O of the surface; 3 of its Cl are each bonded to 1 Ti of the surface.", "bonds_to_the_surface": {"adsorbate Mo (which had bonds to 5 Cl) to surface O (which had bonds to 2 Ti)": {"ang": [1.81], "bond_index_ICOBI": [1.18]}, "adsorbate Cl (which had bonds to 1 Mo) to surface Ti (which had bonds to 5 O)": {"ang": [2.5, 2.57, 2.72], "bond_index_ICOBI": [0.48, 0.38, 0.22]}}, "height_of_its_lowest_Cl_over_the_outermost_O_ang": 1.51, "its_most_changed_bonds_free_and_adsorbed_ang": {"Mo–Cl": [[2.235, 2.593], [2.306, 2.556], [2.307, 2.348], [2.222, 2.261]]}, "largest_move_in_the_slab_but_for_H_ang": {"O": 0.46}, "shortest_distance_to_its_periodic_images_ang": 6.27}, "parts_of_the_energy_eV": {"straining_the_slab": 2.65, "straining_the_adsorbate": 2.01, "between_its_periodic_images_without_the_slab": 0.0, "joining_the_two_in_those_shapes": -6.76}, "rVV10's_term_within_the_whole_eV": -0.63, "bader_charges_e": {"net_on_the_adsorbate's_atoms": -0.28, "at_its_closest_bonds_before_and_after": {"adsorbate Mo (which had bonds to 5 Cl)": [2.08, 2.24], "surface O (which had bonds to 2 Ti)": [-1.04, -1.07], "adsorbate Cl (which had bonds to 1 Mo)": [-0.46, -0.56], "surface Ti (which had bonds to 5 O)": [2.29, 2.31]}}, "dipole_of_the_free_adsorbate_debye": 0.6, "shift_of_the_vacuum_level_on_adsorption_eV": 0.57, "moments_muB": {"free_adsorbate": 1.0, "clean_slab": 0.0, "slab_with_the_adsorbate": 1.0, "of_which_on_the_adsorbate_by_hirshfeld": 1.01}, "vibrations": {"about": "Harmonic and unscaled. The slab is fixed but for atoms bonded to the adsorbate (unless 6.5 or more times as heavy as their partner), so some modes are partly the slab's. The zero-point change is with all of it fixed. The adsorbed list has only modes with over 12% of their kinetic energy on the adsorbate, so it may lack the Mo–O stretching against the surface, in which mostly the slab's lighter atom moves. Modes against the surface are rough, and those under 100 cm⁻¹ aren't listed.", "free_per_cm": [442, 415, 394, 383, 321, 184, 177, 175, 147, 123], "adsorbed_per_cm": [410, 405, 393, 383, 350, 286, 282, 277, 229, 224, 214, 197, 188, 171, 153, 123, 120, 115], "change_of_zero_point_energy_on_adsorption_eV": 0.03}, "other_relaxed_structures": [{"binding": "Its Mo is bonded to 1 O of the surface; 2 of its Cl are each bonded to 1 Ti of the surface.", "closest_bonds": ["adsorbate Mo (which had bonds to 5 Cl) to surface O (which had bonds to 2 Ti), 1.88 Å", "adsorbate Cl (which had bonds to 1 Mo) to surface Ti (which had bonds to 5 O), 2.53 Å"], "energy_from_the_same_zero_eV": -2.0}], "structure": {"about": "In Å, from the slab's nearest atom, with z along the outward normal.", "cell_ang": [[11.325, 0.0, 0.0], [0.0, 10.247, 0.0], [0.0, 0.0, 34.0]], "adsorbate": ["Mo 0.13 0.29 1.78", "Cl -1.89 1.87 1.42", "Cl -0.77 -2.10 1.57", "Cl 1.39 2.26 1.65", "Cl -0.75 0.27 3.86", "Cl 2.03 -0.76 2.44"], "nearest_atoms_of_the_slab": ["O 0.00 0.00 0.00", "Ti -0.30 -2.00 -0.88", "Ti -2.13 3.21 -0.76", "Ti 1.66 3.25 -0.88", "O -2.20 -2.35 -0.92", "O -0.24 2.80 -0.95", "O 3.53 -0.24 -0.15", "O -2.12 1.28 -1.60", "O 1.63 4.90 -0.08", "O -4.03 2.72 -0.75", "O 3.55 2.73 -0.75", "O 1.63 -2.36 -0.75", "O -2.15 4.88 -0.06", "O 1.66 1.34 -1.61", "O -4.02 -0.28 -0.15", "O -0.27 -3.77 -1.48", "Ti -0.25 1.04 -1.77", "Ti -4.02 0.90 -1.55", "Ti 3.51 -1.86 -0.98"]}}, "orbital_levels_from_the_vacuum_eV": {"about": "A thin slab's edges differ from a thick crystal's, and may be those of either face. An empty level within 1.2 eV of the vacuum is left out.", "r²SCAN+rVV10": {"clean_slab_over_the_whole_zone": {"highest_filled": -7.73, "lowest_empty": -4.96}, "free_adsorbate": {"highest_filled": -6.44, "lowest_empty": -5.95}, "clean_slab_on_the_mesh": {"highest_filled": -7.85, "lowest_empty": -4.96}, "with_the_adsorbate_on_the_mesh": {"highest_filled": -6.89, "lowest_empty": -6.01, "shares_of_those_on_the_adsorbate": [0.95, 0.82]}}, "HSE06": {"clean_slab_over_the_whole_zone": {"highest_filled": -8.46, "lowest_empty": -4.55}, "free_adsorbate": {"highest_filled": -7.36, "lowest_empty": -5.7}, "clean_slab_on_the_mesh": {"highest_filled": -8.58, "lowest_empty": -4.55}, "with_the_adsorbate_on_the_mesh": {"highest_filled": -7.79, "lowest_empty": -5.71, "shares_of_those_on_the_adsorbate": [0.95, 0.83]}}}, "runs_below": "They are those on the slab with its adsorbate, and any that ran out of memory. The references' had like inputs, and are left out with their warnings. The first steps were stopped after six on purpose, which the DFT code can call a failure.", "run_times": ["relaxations with a learned potential, and not DFT (150 atoms): 31 s on one shared H100.", "search for poses with the learned potential PET-MAD-S 1.6.0 and D3 (150 atoms): 1,891 s on 16 vCPUs (AMD EPYC).", "r²SCAN+rVV10 first steps from several poses in the DFT code, 2 runs (150 atoms): 1,027 to 1,134 s each on 8 vCPUs (AMD EPYC).", "r²SCAN+rVV10 relaxation, 2 runs (150 atoms): 145 to 247 s each on 8 vCPUs (AMD EPYC).", "run in the DFT code that needed more memory: 186 s on 8 vCPUs (AMD EPYC).", "r²SCAN+rVV10 forces at displaced structures, for vibrations, in the DFT code (150 atoms): 2,527 s on 16 vCPUs (AMD EPYC).", "r²SCAN+rVV10 single point, 2 runs (150 atoms): 361 to 804 s each on 8 vCPUs (AMD EPYC, Intel Xeon).", "rev-vdW-DF2 and RPBE single points (150 atoms): 378 s on 8 vCPUs (AMD EPYC).", "HSE06 single point (150 atoms): 46 s on one H100.", "ωB97M-V single point (150 atoms): 102 s on one H200."]}